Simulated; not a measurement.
{"formula": "Y8FeIn3", "space_group": "P6_3mc", "property": "electric field gradients and quadrupole couplings", "method": {"name": "r²SCAN", "program": "dft", "known_error": "In our tests on 74 crystals, none a known magnet or with a U, 83 quadrupole couplings lay typically 10% from the measured ones, but small ones can be far off, and in four salts with nearly degenerate d orbitals Fe's Mössbauer splittings were mostly 1.6 to 3 times too large."}, "notes": ["The gradients are for atoms at rest. Vzz is the tensor's principal value of largest size. A coupling is the size of eQVzz/h, for the isotope's tabulated quadrupole moment Q (Stone, IAEA, INDC(NDS)-0833, 2021). A site's number counts its element's sites in the structure's order.", "Spin–orbit coupling is left out, which can move the gradients at and beside In. In our tests it moved some heavy elements' by next to nothing, and Bi's in Bi₂Se₃ by over half.", "The gradients are those of the magnetic state, whose order, uneven filling of the orbitals or slight distortion can give a site a gradient or an asymmetry that the structure's symmetry forbids. Where it makes a site's atoms differ, the largest is given. An NQR line leaves out the hyperfine field of that order, which would split it.", "The remaining notes are on the crystal's structure and ground state.", "r²SCAN puts the magnetic metals Cr, Fe and Co too low in energy beside many of their compounds, so one that has been made can seem unstable, most of all where that element is among its competing phases.", "r²SCAN can give a metal moments that are too large, or that the real one lacks, and can choose the wrong order."], "caution": "Some of these results are doubtful; see the notes after them.", "structure": {"cell": {"a": 10.468, "c": 7.022}, "sites": [["Y", "2a", 0, 0, 0], ["Y", "2b", "1/3", "2/3", 0.107], ["Y", "6c", 0.1744, 0.8256, 0.7783], ["Y", "6c", 0.4666, 0.5334, 0.4859], ["Fe", "2b", "1/3", "2/3", 0.7243], ["In", "6c", 0.1638, 0.8362, 0.242]], "relaxed_in": "r²SCAN", "starting_structure": "a guess, made by putting other elements into another crystal's structure, and relaxing or resizing it with learned potentials"}, "values": {"sites": {"Y1": {"Vzz_1e21_V_per_m2": -4.95, "asymmetry": 0.0}, "Y2": {"Vzz_1e21_V_per_m2": 3.73, "asymmetry": 0.0}, "Y3": {"Vzz_1e21_V_per_m2": -4.36, "asymmetry": 0.96}, "Y4": {"Vzz_1e21_V_per_m2": -5.27, "asymmetry": 0.47}, "Fe": {"Vzz_1e21_V_per_m2": 7.45, "asymmetry": 0.0}, "In": {"Vzz_1e21_V_per_m2": 4.97, "asymmetry": 0.61, "Vzz_axis": "towards a neighbouring Y", "isotope": "115In", "quadrupole_coupling_size_MHz": 92.7, "highest_NQR_line_MHz": 15.0}}}, "ground_state": {"method": "r²SCAN", "program": "dft", "energy_above_hull_meV_per_atom": 4, "magnetic_order": "ferromagnetic"}, "notes_on_the_results": {"notes": ["By Löwdin's projections, In's p orbital along the axis of Vzz holds 0.89 electrons, and the two across it 0.96 each on average. These counts move charge from anions to cations, so they compare only between sites with like neighbours, and to about 0.03 electron. In our tests an imbalance of under 0.2 electron followed the gradient poorly.", "At Y1, Y2, Y3, Y4 and Fe, a coarser mesh of k-points may change the gradient by up to a quarter, or by 0.04 × 10²¹ V/m² where it is small.", "Where the asymmetry is near 1, Vzz's sign and axis say little."]}, "run_times": {"this_property": ["r²SCAN single point with electric field gradients, 2 runs (24 atoms, spin-polarised): 72 s (175 k-points) and 4.3 min (324 k-points) on 16 vCPUs.", "r²SCAN single point (24 atoms, 175 k-points, spin-polarised): 3.4 min on 16 vCPUs (Intel Xeon).", "Together these used 2.4 vCPU-hours."]}}